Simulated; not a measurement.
{"formula": "BP", "crystal": "BP", "space_group": "F-43m", "property": "how much a point defect lowers the lattice thermal conductivity", "of": {"defect": "As between the atoms", "charge": 1, "unpaired_electrons": 0, "masses_amu": {"As": 74.9}, "1e20_per_cm3_as_percent_of_the_atoms": 0.12}, "series": ["Defects between the atoms in BP, at a charge of +1, as scatterers of heat", "As between the atoms in BP, at each charge, as a scatterer of heat", "As between the atoms in different crystals, at a charge of +1, as a scatterer of heat"], "method": {"programs": "VASP 6.6.1 for the forces, phono3py 4.13 for three-phonon scattering and the Boltzmann equation, FourPhonon 1.3 for four-phonon scattering, and our own scripts for the sum over the three lowest branches, isotope scattering (by Tamura's formula), relaxations, force constants and T-matrix", "steps": ["The defect's spin and starting structure were taken from a separate search of ours in VASP, among several structures. ", "It was relaxed in r²SCAN in supercells of 64 and 216 sites, and from r²SCAN's structure in HSE06 and in PBEsol in 64, each at that method's own lattice constants, in a uniform background charge. Since one k-point can distort a defect in the small supercell, r²SCAN relaxed it there with 4 symmetric ones, and the force that one alone then leaves was taken out of the other two methods' relaxations. Its distances and stretching constants are given for the large supercell in r²SCAN, and for the small one in the other two.", "In each of those, force constants were calculated for the guest and its first neighbours, and for any far-moved or spin-bearing atoms and their neighbours, by moves of ±0.02 Å, with symmetry used for equivalent atoms. In r²SCAN's small supercell that was done for the nearest 17 atoms, out to about the second neighbours, and every method takes the outer ones' part from there. HSE06 and PBEsol take the change from the small supercell to the large one from r²SCAN. Further out, to about 9 Å, the change in the force constants comes from the defect's strain and the pure crystal's third-order constants.", "Each phonon's rate of scattering is the T-matrix's, which holds to all orders for one defect in an endless crystal (after Mingo and others, 2010). It's averaged over the defect's orientations, multiplied by the concentration, and added to the phonon's other rates. A rate that is given for a frequency is a weighted mean over the phonons within about 12% of it, each scaled to it as the fourth power (or within about 20% and as the square, for the pure crystal's). So near a sharp resonance it can be far from the rate at that very frequency. Mass and bonds interfere, so their separate parts don't add up to the whole. A resonance here is a frequency at which one scattering channel's phase shift rises through an odd multiple of π/2, where that channel scatters as strongly as it can. It may be sharp or very broad, and is counted only if the shift goes on by at least 0.1π before it falls back. The shifts are found with the crystal's spectrum smoothed over about 0.2% of its highest frequency, so a resonance that needs a sharper feature of that spectrum, such as a flat band's edge, isn't counted. In 200 tests on coarser grids of frequencies and wavevectors, 96% gave the same result within 3%. In the others the lowest resonance moved by up to 60%, or was found on only one grid.", "The pure crystal was relaxed in each method, at 0 K and with no thermal expansion. HSE06's was relaxed in r²SCAN with the hybrid's change in the forces and stress added, as found in a supercell of 64 atoms.", "Its harmonic force constants come from moving each atom by ±0.02 Å, in r²SCAN in a supercell of 216 atoms. HSE06's and PBEsol's are those, plus the method's own difference from r²SCAN in 64 atoms. Each supercell has one k-point, away from Γ, and a cutoff of 420 eV. The dipoles' long-range part has VASP's Born charges in PBEsol, and the electronic permittivity in r²SCAN from our DFT code.", "Its third- and fourth-order constants were fitted to the forces in small, randomly shaken supercells, in r²SCAN and in PBEsol. HSE06 has no fit of its own. It takes r²SCAN's, with the third order multiplied by 1.04, the ratio of the two methods' cubic forces in one shaken supercell.", "The conductivity is the lattice's alone, with three-phonon, four-phonon and natural isotope scattering, and is a mean over directions unless one is named. Relaxation times were summed over a mesh of 29,791 wavevectors, except in the three lowest branches, which our own script summed over 6,000 distinct ones that crowd towards Γ. There the three- and four-phonon rates are interpolated, with the three-phonon ones near Γ calculated on meshes two and four times as fine. For longer waves than were calculated, both are taken to fall as the square of the frequency. What the full solution of the Boltzmann equation adds to the relaxation times' result was taken from a mesh of 9,261 wavevectors, and the tunnelling between branches was added."], "known_error": "This method missed our pass mark against measurements at 300 K. For 11 impurities that give few free carriers, r²SCAN's added thermal resistivity is typically off by a factor of 1.6, either way, where the mark was 1.5. The worst three are off by 2.5 to 3, and the conductivity itself typically by 22%. Of 21 pairs of their samples that differ clearly, 15 are in the right order. A twelfth impurity gave no result. No interstitial is in that check. It's much worse for dopants that give free carriers. For five in Si, 3C-SiC and GaN, the measured added resistivity is typically four times r²SCAN's, and can be far more, probably because the carriers' own scattering is left out. So these values aren't those of a crystal with that many free carriers. The change in the force constants is cut off beyond the nearest atoms, in every method alike. Against r²SCAN's own forces for a frozen sound wave, on ten dopants, that put the bonds' part of the scattering off by about 10% in the middle of the acoustic band, and by a typical factor of 1.5 (2.7 at worst) at the lowest frequencies tested, either way. Against published calculations of 12 defects, r²SCAN's added resistivity is within 40% for nine. For three shallow dopants it's about two to four times smaller than theirs, which we haven't explained."}, "structure": {"host": {"sites_in_r²SCAN": [["B", "4a", 0.0, 0.0, 0.0], ["P", "4c", 0.25, 0.25, 0.25]], "starting_structure": "a measured one from the Crystallography Open Database"}, "the_guest's_place_in_r²SCAN_as_fractions_of_the_cell": [0.588, 0.088, 0.83], "nearby_atoms_in_r²SCAN_in_Å_from_the_guest_with_x_along_a_and_y_in_the_plane_of_a_and_b": [["As", 0.0, 0.0, 0.0], ["B", -0.64, -0.64, -1.72], ["P", 1.48, 1.48, 0.03], ["B", -0.48, 2.0, 0.89], ["B", 2.0, -0.48, 0.89], ["P", -1.7, -1.7, -0.42], ["P", -1.59, 0.73, 1.95], ["P", 0.73, -1.59, 1.95], ["B", -2.71, -0.43, 0.76], ["B", -0.43, -2.71, 0.76], ["B", -0.4, -0.4, 3.06], ["P", -1.58, 0.72, -2.68], ["P", 0.72, -1.58, -2.68], ["B", 2.06, 2.06, -1.63], ["P", -1.54, 3.02, -0.38], ["P", 3.02, -1.54, -0.38]]}, "notes": {"on all the methods": ["These values are for this defect alone, spread at random, with no clusters or precipitates. The higher concentrations may be far more than the crystal can dissolve.", "A charged defect comes with free carriers or with other defects that balance its charge, and their own scattering is left out, as is any heat that carriers conduct. For a shallow dopant, the free carriers can scatter more than the dopant does.", "Spin–orbit coupling is left out.", "In r²SCAN, the added resistivity at 1e20 per cm³ changes by 0.4% without the finest mesh of wavevectors, by relaxation times, and by under 0.1% if the second neighbours' own force constants come from the strain alone.", "In the small supercell, one k-point leaves a force of up to 0.32 eV/Å in r²SCAN on the structure that was relaxed with several. So the defect feels its periodic images strongly there, and the other methods' differences from r²SCAN are less sure.", "The pure crystal's own force constants and scattering rates were calculated once beforehand, in 77 core-hours, which the runs below leave out.", "VASP prints its BRMIX warning once in a charged cell's first, rough run, since that starts from neutral atoms' density. That one is harmless."]}, "run_times": ["r²SCAN relaxation in VASP (65 atoms): 223 s on 32 vCPUs (AMD EPYC).", "r²SCAN relaxation in VASP, 2 runs (65 to 217 atoms): 34 to 906 s each on 16 vCPUs (Intel Xeon).", "r²SCAN force constants in VASP, 9 runs (65 to 217 atoms): 920 to 1,291 s each on 16 vCPUs (AMD EPYC, Intel Xeon).", "the change in the force constants, and the supercell's stability, 4 runs: 1 to 2 s each on 4 vCPUs (AMD EPYC, Intel Xeon).", "the T-matrix, and the Boltzmann equation in phono3py, 3 runs: 332 to 445 s each on 16 vCPUs (AMD EPYC, Intel Xeon).", "the scattering's phase shifts, for any resonances, 3 runs: 54 to 79 s each on 16 vCPUs (AMD EPYC).", "HSE06 relaxation in VASP (65 atoms): 252 s on 16 vCPUs (AMD EPYC).", "HSE06 force constants in VASP, 2 runs (65 atoms): 781 to 2,451 s each on 16 vCPUs (AMD EPYC).", "PBEsol relaxation in VASP (65 atoms): 52 s on 16 vCPUs (AMD EPYC).", "PBEsol force constants in VASP (65 atoms): 559 s on 16 vCPUs (AMD EPYC)."]}